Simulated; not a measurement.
{"formula": "K4BiF", "space_group": "Cmcm", "property": "electric field gradients and quadrupole couplings", "method": {"name": "r²SCAN+rVV10", "program": "dft", "known_error": "In our tests on 74 crystals, 83 quadrupole couplings of various elements lay typically 10% from the measured ones, and within 25% four times in five, though small ones can be far off."}, "notes": ["The gradients are for atoms at rest. Vzz is the tensor's principal value of largest size. A coupling is the size of eQVzz/h, for the isotope's tabulated quadrupole moment Q (Stone, IAEA, INDC(NDS)-0833, 2021, and for Bi arXiv:2503.19488). A site's number counts its element's sites in the structure's order. The gradients are calculated with harder PAW data than usual, which can change the gradients at elements other than Bi by about a tenth.", "Spin–orbit coupling is left out, which can move the gradients at and beside Bi. In our tests it moved some heavy elements' by next to nothing, and Bi's in Bi₂Se₃ by over half.", "The remaining notes are on the crystal's structure and ground state.", "The ground state's two gaps alone don't show whether spin–orbit coupling has inverted the bands.", "Without spin–orbit coupling, the gap in r²SCAN+rVV10 of a compound of Pb, Bi or Po can be far wider than the real one, as it is in PbTe and Bi₂Te₃.", "With spin–orbit coupling a gap in r²SCAN+rVV10 is usually too narrow, unless the bands are inverted, so it needn't be nearer the real one than the gap without."], "structure": {"cell": {"a": 5.78, "b": 18.428, "c": 7.475}, "sites": [["K", "4a", 0, 0, 0], ["K", "4c", 0, 0.4239, 0.25], ["K", "8f", 0, 0.1893, 0.5017], ["Bi", "4c", 0, 0.6259, 0.25], ["F", "4c", 0, 0.9058, 0.25]], "relaxed_in": "r²SCAN+rVV10", "starting_structure": "a calculated one from the Alexandria database"}, "values": {"sites": {"K1": {"Vzz_1e21_V_per_m2": -3.38, "asymmetry": 0.07, "isotope": "39K", "quadrupole_coupling_size_MHz": 4.92, "highest_NQR_line_MHz": 2.46}, "K2": {"Vzz_1e21_V_per_m2": -1.27, "asymmetry": 0.18, "isotope": "39K", "quadrupole_coupling_size_MHz": 1.85, "highest_NQR_line_MHz": 0.93}, "K3": {"Vzz_1e21_V_per_m2": -0.24, "asymmetry": 0.23, "isotope": "39K", "quadrupole_coupling_size_MHz": 0.357, "highest_NQR_line_MHz": 0.18}, "Bi": {"Vzz_1e21_V_per_m2": -12.1, "asymmetry": 0.38, "Vzz_axis": "along a", "isotope": "209Bi", "quadrupole_coupling_size_MHz": 123, "highest_NQR_line_MHz": 20.3}, "F": {"Vzz_1e21_V_per_m2": 1.44, "asymmetry": 0.31}}}, "ground_state": {"method": "r²SCAN+rVV10", "program": "dft", "energy_above_hull_meV_per_atom": 11, "magnetic_order": "none"}, "notes_on_the_results": {"notes": ["By Löwdin's projections, Bi's p orbital along the axis of Vzz holds 1.60 electrons, and the two across it 1.56 each on average. These counts move charge from anions to cations, so they compare only between sites with like neighbours, and to about 0.03 electron. In our tests an imbalance of under 0.2 electron followed the gradient poorly."]}, "run_times": {"this_property": ["r²SCAN+rVV10 single point with electric field gradients (12 atoms, 120 k-points, 800 eV cutoff): 2.1 min on 4 vCPUs (Intel Xeon).", "r²SCAN+rVV10 single point (12 atoms, 120 k-points): 57 s on 4 vCPUs (Intel Xeon).", "Together these used 12 vCPU-minutes."]}}